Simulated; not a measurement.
{"formula": "Cs3P7", "space_group": "P4_1", "property": "relaxed structure and formation energy", "method": {"name": "r²SCAN+rVV10", "program": "dft", "known_error": "On compounds with a large volume per atom in our tests, it missed measured formation enthalpies by 0.06 eV per atom and volumes by 1.7% on average. Its competing phases and elements may have used one too. Put on one zero, their energies agreed within 0.13 meV per atom in nine of ten, but about one magnetic run in fifty ended in another state."}, "notes": ["A learned potential took the relaxation's first steps, and DFT finished it. No distortion of lower symmetry was looked for, except any that an order of spins or orbitals brings, so the crystal may be unstable against one.", "The hull is built from a list of measured and predicted phases of these elements, in the same method. Most of those were relaxed by a learned potential and then loosely by DFT, which in a few left the potential's cell as it was.", "A label such as Cs1 counts that element's sites, in the structure's order.", "The formation energy is relative to bcc Cs and black P (measured enthalpies usually start from red P or else from white P, which lies higher).", "The gap in r²SCAN+rVV10 is typically 20 to 30% too narrow, by our tests."], "structure": {"cell": {"a": 9.015, "c": 16.658}, "sites": [["Cs", "4a", 0.0225, 0.1627, 0.006], ["Cs", "4a", 0.2579, 0.3832, 0.5], ["Cs", "4a", 0.2674, 0.5827, 0.9116], ["P", "4a", 0.0019, 0.3427, 0.7966], ["P", "4a", 0.0093, 0.7128, 0.1615], ["P", "4a", 0.0284, 0.3544, 0.1915], ["P", "4a", 0.0974, 0.4434, 0.3072], ["P", "4a", 0.1108, 0.5236, 0.1085], ["P", "4a", 0.2064, 0.3743, 0.7179], ["P", "4a", 0.2104, 0.6039, 0.6889]], "relaxed_in": "r²SCAN+rVV10", "before_relaxation": {"source": "a calculated one from the Materials Project", "space_group": "P4_1", "cell": {"a": 9.162, "c": 16.848}, "sites": [["Cs", "4a", 0.0193, 0.1698, 0], ["Cs", "4a", 0.2571, 0.3787, 0.4976], ["Cs", "4a", 0.2662, 0.5861, 0.9104], ["P", "4a", 0.0039, 0.3474, 0.7929], ["P", "4a", 0.0066, 0.7066, 0.1599], ["P", "4a", 0.0234, 0.3545, 0.1894], ["P", "4a", 0.0924, 0.4423, 0.3034], ["P", "4a", 0.1051, 0.5204, 0.1076], ["P", "4a", 0.2055, 0.3776, 0.7158], ["P", "4a", 0.211, 0.6029, 0.6873]]}}, "values": {"formation_energy_eV_per_atom": -0.55, "energy_above_hull_meV_per_atom": 0, "cohesive_energy_eV_per_atom": 3.27, "band_gap_eV": 2.56, "gap_is_direct": false, "least_direct_gap_eV": 2.6, "density_g_per_cm3": 3.02, "volume_Å3_per_atom": 33.85, "magnetic_order": "none", "dimensions_of_bonding": 3, "is_polar": true, "nearest_neighbours_Å": {"P–P": 2.13, "Cs–P": 3.54}, "neighbours": {"Cs1": "8 P at 3.54 to 3.85 Å [1 more P at 4.26 Å]", "Cs2": "10 P at 3.56 to 3.93 Å", "Cs3": "9 P at 3.58 to 4.09 Å [1 more P at 4.57 Å]", "P1 and P6": "3 P at 2.13 to 2.31 Å and 4 Cs at 3.64 to 3.88 Å", "P2": "3 P (1 at 2.13, 1 at 2.30 and 1 at 2.31 Å) and 3 Cs (1 at 3.56, 1 at 3.69 and 1 at 3.71 Å)", "P3": "3 P (1 at 2.18 and 2 at 2.19 Å) and 3 Cs (1 at 3.54, 1 at 3.62 and 1 at 3.63 Å)", "P4 and P7": "2 P at 2.13 to 2.19 Å (98° apart) and 4 Cs at 3.56 to 4.09 Å", "P5": "2 P at 2.13 and 2.19 Å (99° apart) and 5 Cs at 3.61 to 3.93 Å"}, "lowest_mixture_of_other_formulas": [{"formula": "Cs3P11", "space_group": "C2/c", "share_of_atoms": 0.538, "formation_energy_eV_per_atom": -0.415, "structure_is_by_analogy": true}, {"formula": "Cs2P3", "space_group": "Fmmm", "share_of_atoms": 0.462, "formation_energy_eV_per_atom": -0.621, "structure_is_from": "the Materials Project"}], "energy_above_that_mixture_meV_per_atom": -40}, "notes_on_the_results": {"notes": ["Learned potentials relaxed some other structures of this formula and put them higher, and DFT didn't calculate them. The nearest is in space group P2_12_12_1, and is estimated to lie about 60 meV per atom higher.", "The relaxed crystal is itself among the listed phases, one from the Materials Project, and the Materials Project or the COD lists a sample in its space group.", "No moments survive from a start with parallel spins.", "The band gap is indirect, from a point near k = (0.33, 0.4, 0) to X. At their nearest, the two edges' k-points lie 0.24 Å⁻¹ apart. The least direct gap lies at X. Here k is in the reciprocal axes of the conventional cell."]}, "run_times": {"relaxation_and_ground_state": ["The learned potential PET-MAD, first guess at the structure, which DFT may not use (40 atoms): 14 s on 4 vCPUs (AMD EPYC).", "r²SCAN+rVV10 single point, 2 runs (40 atoms): 19 s (36 k-points) and 25 s (8 k-points, spin-polarised) on 16 vCPUs (AMD EPYC).", "r²SCAN+rVV10 relaxation (40 atoms, 8 k-points, 6 steps): 23 s on 16 vCPUs (AMD EPYC).", "r²SCAN+rVV10 single point with band energies, 3 runs (40 atoms, 8 k-points): from 35 s (bands at 18 k-points) to 63 s (bands at 54 k-points) on 16 vCPUs (AMD EPYC), summing to 2.5 min.", "Together these used 59 vCPU-minutes."]}}